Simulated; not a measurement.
{"formula": "ScAu2", "space_group": "I4/mmm", "property": "relaxed structure and ground state", "method": {"name": "PBE+D3", "program": "dft", "in_general": "The crystal is relaxed with density functional theory in a plane-wave PAW code, using PBE+D3, with spin. That is PBE, a GGA functional, with the D3(BJ) correction for dispersion forces. DFT starts from a learned potential's guess (PET-MAD or PET-OMat) where that lies near the starting structure, and from the starting structure too where the guess goes far. A few collinear magnetic orders are tried wherever a moment survives, and the relaxation keeps the starting symmetry unless such an order lowers it. All this is at 0 K, for perfectly ordered crystals, without zero-point energy, spin–orbit coupling or a Hubbard U."}, "values": {"volume_Å3_per_atom": 17.95, "density_g_per_cm3": 13.54, "formation_energy_eV_per_atom": -0.854, "band_gap_eV": 0.0, "magnetic_order": "none"}, "structure": {"cell": {"a": 3.512, "c": 8.728}, "sites": [["Sc", "2a", 0, 0, 0], ["Au", "4e", 0, 0, 0.3368]], "relaxed_in": "PBE+D3", "starting_structure": "a calculated one from the Materials Project", "before_relaxation": {"space_group": "I4/mmm", "cell": {"a": 3.544, "c": 8.777}, "sites": [["Sc", "2a", 0, 0, 0], ["Au", "4e", 0, 0, 0.3369]]}}, "notes_on_the_results": {"notes": ["Relaxed ScAu₂: space group I4/mmm, 3 atoms in the primitive cell, 17.95 Å³ per atom, 13.54 g/cm³", "Neighbours: Sc has 10 Au (8 at 2.86 and 2 at 2.94 Å) and 4 Sc at 3.51 Å. Au has 5 Au (1 at 2.85 and 4 at 2.91 Å) and 5 Sc (4 at 2.86 and 1 at 2.94 Å).", "Formation energy: −0.854 eV per atom, from hcp Sc (space group P6_3/mmc) and fcc Au (space group Fm-3m).", "Magnetism: no moments. No lower state came from starting with parallel spins.", "Band gap (PBE+D3): none, so it is a metal. The density of states at the Fermi level, averaged over about 0.1 eV, is 0.36 per eV per atom."]}, "run_times": {"this_calculation": ["PBE+D3 single point, 4 runs (3 atoms): from 3 s (576 k-points, spin-polarised, light settings) to 6 s (200 k-points, spin-polarised) on 4 vCPUs (AMD EPYC), summing to 16 s.", "PBE+D3 relaxation, 2 runs (3 atoms, 6 steps): 5 s (864 k-points) and 13 s (4,000 k-points) on 4 vCPUs (AMD EPYC).", "PBE+D3 single point with band energies (3 atoms, 864 k-points, bands at 348 k-points): 5 s on 4 vCPUs (AMD EPYC).", "s-dftd3, D3 dispersion energies at several volumes (3 atoms): 2 s on 4 vCPUs (AMD EPYC).", "Together these used 2.7 vCPU-minutes."]}}